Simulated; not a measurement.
{"formula": "InAlAs2", "space_group": "P-4m2", "property": "piezoelectric response", "method": {"name": "r²SCAN+rVV10, from the Berry phases and stresses of strained cells, the Born charges and the vibrations at Γ, at 0 K, with the response to a field in r²SCAN", "program": "dft", "known_error": "In our tests of r²SCAN on three crystals like wurtzite, d₃₃ was 2 to 20% from the measured one, and a soft crystal's coefficients, or those whose electrons' and atoms' parts largely cancel, can be much further off."}, "notes": ["The coefficients are the independent ones of one domain, in Voigt's notation, with x along a and y in the plane of a and b. e is for a held strain, and d for a free crystal.", "The remaining notes are on the crystal's structure and ground state.", "The gap in r²SCAN+rVV10 is typically 20 to 30% too narrow, by our tests."], "caution": "Some of these results are doubtful; see the notes after them.", "structure": {"cell": {"a": 4.144, "c": 5.875}, "sites": [["In", "1a", 0, 0, 0], ["Al", "1c", 0.5, 0.5, 0.5], ["As", "2g", 0, 0.5, 0.2714]], "relaxed_in": "r²SCAN+rVV10", "starting_structure": "a calculated one, made by putting other elements into a structure from the Materials Project or the Crystallography Open Database and relaxing it with the learned potential PET-OMat"}, "values": {"largest_longitudinal_e_C_per_m2": 0.04, "largest_longitudinal_d_pC_per_N": 0.4, "largest_shear_d_pC_per_N": 0.8, "size_of_hydrostatic_d_pC_per_N": 0.0, "largest_longitudinal_g_mV_m_per_N": 3.8, "largest_thickness_coupling_k2_percent": 0.0, "largest_shear_thickness_coupling_k2_percent": 0.0, "largest_clamped_film_e31f_C_per_m2": 0.04, "largest_harvesting_figure_GPa": 0.0, "e_C_per_m2": {"e15": 0.04, "e31": 0.03}, "d_pC_per_N": {"d15": 0.8, "d31": 0.3}, "elastic_constants_GPa": {"C11": 124, "C12": 29.8, "C13": 52.9, "C33": 98.4, "C44": 46.2, "C66": 23.9}}, "ground_state": {"method": "r²SCAN+rVV10", "program": "dft", "energy_above_hull_meV_per_atom": 12, "magnetic_order": "none"}, "notes_on_the_results": {"notes": ["The longitudinal e is largest in size along (x, y, z) = (0.82, 0.00, 0.58), at +0.04 C/m². Of that, +0.87 comes from the electrons with the atoms held, and −0.83 from the atoms' shifts.", "A plate's most nearly longitudinal thickness vibration has a coupling k² of under 0.1%, however the plate is cut. A shear thickness vibration's k² is under 0.1% in any cut.", "In a film that its substrate holds in the plane, the transverse coefficient e₃₁,f, which is the charge on its faces for a stretch in the plane, is up to 0.04 C/m² in size, with the film's normal along the lattice's [110]. The harvesting figure e₃₁,f²/ε is under 0.1 GPa.", "In size, the largest longitudinal d is 0.4 pC/N, along (x, y, z) = (0.82, 0.00, 0.58). The largest voltage coefficient g of a plate with electrodes on its faces, which is d over the free crystal's permittivity, both along its normal, is 3.8 mV m/N, along (x, y, z) = (0.81, 0.00, 0.58). The largest shear coefficient of any cut is 0.8 pC/N in size, with the field along a, and the shear in a plane that contains the field. The crystal isn't polar, so an equal pressure on all sides gives no polarisation.", "No total e here reaches 0.1 C/m², and two programs' values can differ by 0.02 C/m², so e and the figures that follow from it are rough.", "The remaining notes are on the crystal's structure and ground state.", "Another structure of this formula, one from Alexandria in space group I-42d, lies 12 meV per atom below the crystal."]}, "run_times": {"this_property": ["r²SCAN+rVV10 finite-difference Γ-point phonons with their ground state (4 atoms, 216 k-points): 14 s on 16 vCPUs (AMD EPYC).", "r²SCAN DFPT permittivity and Born charges with their ground state (4 atoms, 216 k-points, 1,000-point k-mesh for the density and further k-points of its own for the field's response): 91 s on 4 vCPUs (AMD EPYC).", "r²SCAN+rVV10 single point with Berry-phase polarisation, 5 runs (4 atoms, 384 k-points): 19 to 34 s each on 4 vCPUs (AMD EPYC), summing to 2.1 min.", "Together these used 18 vCPU-minutes."]}}